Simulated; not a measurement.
{"series": "infrared bands: on several surfaces: Mo(NtBu)₂(NMe₂)₂ binds at X–H and loses NMe₂ as HNMe₂", "what_changes": "the surface", "about": "These values are gathered from the members' own records, and the series may have further members that aren't given here. A pair of members is compared in the methods that have both. The methods disagree on it if two put it in opposite orders, each by more than any stated margin, and it's otherwise too close to tell if one is within that margin. Signs are counted likewise. A percentage is null where the mean size is within the margin. Agreement between methods doesn't show that they're right.", "quantities": [{"quantity": "the harmonic wavenumber of the mean C–H stretch of CH₃ on C, after the step, in cm⁻¹", "methods_and_checks": [{"for": ["Si(100)-(2×1), with one H on each dimer atom"], "about": "Plane-wave PAW DFT on slabs in VASP 6.6.1, with each method's force constants at its own minimum, for the atoms around the named group alone. In the quantity's name, M stands for an added group's central atom, A for one of the face's own atoms other than C, N, O or a chalcogen, and Hal for a halogen. A mean is over r²SCAN+rVV10's modes of that motion, by our code's assignment, whatever their phase or intensity, so neither it nor a highest mode need be where a member's band peaks. The other methods' modes are matched to those. Anharmonicity, which these values lack, lowers a stretch of H by about 4%, or more if it's hydrogen-bonded. Against 31 measured bands of groups on semiconductors, r²SCAN+rVV10's wavenumbers (with anharmonicity for stretches of H, and otherwise harmonic) are a median 0.6% off, or 12 cm⁻¹, with 12 too high. 30 are within 6%, and the worst is 7% off. Of 23 differences of 20 cm⁻¹ or more between like bands, 23 have the right sign, and their median error is 30%. That passed our marks, which were a median of 2.5%, nine in ten within 6%, four signs in five, and differences to 50%."}, {"for": ["α-cristobalite SiO₂(101) with 4.9 single silanols per nm²", "β-Si₃N₄(0001) with 6.0 NH₂ and 6.0 NH per nm²"], "about": "Plane-wave PAW DFT on slabs in VASP 6.6.1, with each method's force constants at its own minimum, for the atoms around the named group alone. In the quantity's name, M stands for an added group's central atom, A for one of the face's own atoms other than C, N, O or a chalcogen, and Hal for a halogen. A mean is over r²SCAN+rVV10's modes of that motion, by our code's assignment, whatever their phase or intensity, so neither it nor a highest mode need be where a member's band peaks. The other methods' modes are matched to those. Anharmonicity, which these values lack, lowers a stretch of H by about 4%, or more if it's hydrogen-bonded. Against 27 measured bands of groups on oxides and nitrides, mostly as powders or films, r²SCAN+rVV10's wavenumbers (with anharmonicity for stretches of H, and otherwise harmonic) are a median 1.5% off, or 27 cm⁻¹, with 11 too high. 25 are within 6%, and the worst is 9% off. Of 24 differences of 20 cm⁻¹ or more between like bands, 19 have the right sign, and their median error is 60%. 2 more measured bands couldn't be matched with a calculated one. 1 hadn't finished, and couldn't turn the verdict. That missed our marks, which were a median of 2.5%, nine in ten within 6%, four signs in five, and differences to 50%."}], "members": [{"member": "Si(100)-(2×1), with one H on each dimer atom", "r²SCAN+rVV10": 3071.0, "rev-vdW-DF2": 2992.0, "PBEsol": 3006.0}, {"member": "α-cristobalite SiO₂(101) with 4.9 single silanols per nm²", "r²SCAN+rVV10": 3073.0, "rev-vdW-DF2": 2991.0, "PBEsol": 3008.0}, {"member": "β-Si₃N₄(0001) with 6.0 NH₂ and 6.0 NH per nm²", "r²SCAN+rVV10": 3066.0, "rev-vdW-DF2": 2987.0, "PBEsol": 3002.0}], "agreement": {"margin": 10.0, "all methods": {"on_each_member's_sign": {"agree": 3, "disagree": 0}, "on_each_pair's_order": {"agree": 0, "disagree": 0, "too_close_to_tell": 3}}, "rev-vdW-DF2 against r²SCAN+rVV10": {"on_each_member's_sign": {"agree": 3, "disagree": 0}, "on_each_pair's_order": {"agree": 0, "disagree": 0, "too_close_to_tell": 3}, "mean_difference": -80.0, "mean_absolute_difference_as_percent_of_the_mean_size": 2.6, "mean_absolute_difference_in_changes_between_members_as_percent_of_their_mean_size": null}, "PBEsol against r²SCAN+rVV10": {"on_each_member's_sign": {"agree": 3, "disagree": 0}, "on_each_pair's_order": {"agree": 0, "disagree": 0, "too_close_to_tell": 3}, "mean_difference": -64.7, "mean_absolute_difference_as_percent_of_the_mean_size": 2.1, "mean_absolute_difference_in_changes_between_members_as_percent_of_their_mean_size": null}}}, {"quantity": "the harmonic wavenumber of the mean C–H stretch of CH₃ on N, after the step, in cm⁻¹", "methods_and_checks": [{"for": ["Si(100)-(2×1), with one H on each dimer atom"], "about": "Plane-wave PAW DFT on slabs in VASP 6.6.1, with each method's force constants at its own minimum, for the atoms around the named group alone. In the quantity's name, M stands for an added group's central atom, A for one of the face's own atoms other than C, N, O or a chalcogen, and Hal for a halogen. A mean is over r²SCAN+rVV10's modes of that motion, by our code's assignment, whatever their phase or intensity, so neither it nor a highest mode need be where a member's band peaks. The other methods' modes are matched to those. Anharmonicity, which these values lack, lowers a stretch of H by about 4%, or more if it's hydrogen-bonded. Against 31 measured bands of groups on semiconductors, r²SCAN+rVV10's wavenumbers (with anharmonicity for stretches of H, and otherwise harmonic) are a median 0.6% off, or 12 cm⁻¹, with 12 too high. 30 are within 6%, and the worst is 7% off. Of 23 differences of 20 cm⁻¹ or more between like bands, 23 have the right sign, and their median error is 30%. That passed our marks, which were a median of 2.5%, nine in ten within 6%, four signs in five, and differences to 50%."}, {"for": ["α-cristobalite SiO₂(101) with 4.9 single silanols per nm²", "β-Si₃N₄(0001) with 6.0 NH₂ and 6.0 NH per nm²"], "about": "Plane-wave PAW DFT on slabs in VASP 6.6.1, with each method's force constants at its own minimum, for the atoms around the named group alone. In the quantity's name, M stands for an added group's central atom, A for one of the face's own atoms other than C, N, O or a chalcogen, and Hal for a halogen. A mean is over r²SCAN+rVV10's modes of that motion, by our code's assignment, whatever their phase or intensity, so neither it nor a highest mode need be where a member's band peaks. The other methods' modes are matched to those. Anharmonicity, which these values lack, lowers a stretch of H by about 4%, or more if it's hydrogen-bonded. Against 27 measured bands of groups on oxides and nitrides, mostly as powders or films, r²SCAN+rVV10's wavenumbers (with anharmonicity for stretches of H, and otherwise harmonic) are a median 1.5% off, or 27 cm⁻¹, with 11 too high. 25 are within 6%, and the worst is 9% off. Of 24 differences of 20 cm⁻¹ or more between like bands, 19 have the right sign, and their median error is 60%. 2 more measured bands couldn't be matched with a calculated one. 1 hadn't finished, and couldn't turn the verdict. That missed our marks, which were a median of 2.5%, nine in ten within 6%, four signs in five, and differences to 50%."}], "members": [{"member": "Si(100)-(2×1), with one H on each dimer atom", "r²SCAN+rVV10": 3025.0, "rev-vdW-DF2": 2943.0, "PBEsol": 2951.0}, {"member": "α-cristobalite SiO₂(101) with 4.9 single silanols per nm²", "r²SCAN+rVV10": 3028.0, "rev-vdW-DF2": 2939.0, "PBEsol": 2959.0}, {"member": "β-Si₃N₄(0001) with 6.0 NH₂ and 6.0 NH per nm²", "r²SCAN+rVV10": 3003.0, "rev-vdW-DF2": 2920.0, "PBEsol": 2928.0}], "agreement": {"margin": 10.0, "all methods": {"on_each_member's_sign": {"agree": 3, "disagree": 0}, "on_each_pair's_order": {"agree": 2, "disagree": 0, "too_close_to_tell": 1}}, "rev-vdW-DF2 against r²SCAN+rVV10": {"on_each_member's_sign": {"agree": 3, "disagree": 0}, "on_each_pair's_order": {"agree": 2, "disagree": 0, "too_close_to_tell": 1}, "mean_difference": -84.7, "mean_absolute_difference_as_percent_of_the_mean_size": 2.8, "mean_absolute_difference_in_changes_between_members_as_percent_of_their_mean_size": 28.0}, "PBEsol against r²SCAN+rVV10": {"on_each_member's_sign": {"agree": 3, "disagree": 0}, "on_each_pair's_order": {"agree": 2, "disagree": 0, "too_close_to_tell": 1}, "mean_difference": -72.7, "mean_absolute_difference_as_percent_of_the_mean_size": 2.4, "mean_absolute_difference_in_changes_between_members_as_percent_of_their_mean_size": 24.0}}}, {"quantity": "the harmonic wavenumber of the mean umbrella of CH₃ on C, after the step, in cm⁻¹", "methods_and_checks": [{"for": ["Si(100)-(2×1), with one H on each dimer atom"], "about": "Plane-wave PAW DFT on slabs in VASP 6.6.1, with each method's force constants at its own minimum, for the atoms around the named group alone. In the quantity's name, M stands for an added group's central atom, A for one of the face's own atoms other than C, N, O or a chalcogen, and Hal for a halogen. A mean is over r²SCAN+rVV10's modes of that motion, by our code's assignment, whatever their phase or intensity, so neither it nor a highest mode need be where a member's band peaks. The other methods' modes are matched to those. Anharmonicity, which these values lack, lowers a stretch of H by about 4%, or more if it's hydrogen-bonded. Against 31 measured bands of groups on semiconductors, r²SCAN+rVV10's wavenumbers (with anharmonicity for stretches of H, and otherwise harmonic) are a median 0.6% off, or 12 cm⁻¹, with 12 too high. 30 are within 6%, and the worst is 7% off. Of 23 differences of 20 cm⁻¹ or more between like bands, 23 have the right sign, and their median error is 30%. That passed our marks, which were a median of 2.5%, nine in ten within 6%, four signs in five, and differences to 50%."}, {"for": ["α-cristobalite SiO₂(101) with 4.9 single silanols per nm²", "β-Si₃N₄(0001) with 6.0 NH₂ and 6.0 NH per nm²"], "about": "Plane-wave PAW DFT on slabs in VASP 6.6.1, with each method's force constants at its own minimum, for the atoms around the named group alone. In the quantity's name, M stands for an added group's central atom, A for one of the face's own atoms other than C, N, O or a chalcogen, and Hal for a halogen. A mean is over r²SCAN+rVV10's modes of that motion, by our code's assignment, whatever their phase or intensity, so neither it nor a highest mode need be where a member's band peaks. The other methods' modes are matched to those. Anharmonicity, which these values lack, lowers a stretch of H by about 4%, or more if it's hydrogen-bonded. Against 27 measured bands of groups on oxides and nitrides, mostly as powders or films, r²SCAN+rVV10's wavenumbers (with anharmonicity for stretches of H, and otherwise harmonic) are a median 1.5% off, or 27 cm⁻¹, with 11 too high. 25 are within 6%, and the worst is 9% off. Of 24 differences of 20 cm⁻¹ or more between like bands, 19 have the right sign, and their median error is 60%. 2 more measured bands couldn't be matched with a calculated one. 1 hadn't finished, and couldn't turn the verdict. That missed our marks, which were a median of 2.5%, nine in ten within 6%, four signs in five, and differences to 50%."}], "members": [{"member": "Si(100)-(2×1), with one H on each dimer atom", "r²SCAN+rVV10": 1378.0, "rev-vdW-DF2": 1344.0, "PBEsol": 1319.0}, {"member": "α-cristobalite SiO₂(101) with 4.9 single silanols per nm²", "r²SCAN+rVV10": 1381.0, "rev-vdW-DF2": 1346.0, "PBEsol": 1322.0}, {"member": "β-Si₃N₄(0001) with 6.0 NH₂ and 6.0 NH per nm²", "r²SCAN+rVV10": 1378.0, "rev-vdW-DF2": 1343.0, "PBEsol": 1318.0}], "agreement": {"margin": 10.0, "all methods": {"on_each_member's_sign": {"agree": 3, "disagree": 0}, "on_each_pair's_order": {"agree": 0, "disagree": 0, "too_close_to_tell": 3}}, "rev-vdW-DF2 against r²SCAN+rVV10": {"on_each_member's_sign": {"agree": 3, "disagree": 0}, "on_each_pair's_order": {"agree": 0, "disagree": 0, "too_close_to_tell": 3}, "mean_difference": -34.7, "mean_absolute_difference_as_percent_of_the_mean_size": 2.5, "mean_absolute_difference_in_changes_between_members_as_percent_of_their_mean_size": null}, "PBEsol against r²SCAN+rVV10": {"on_each_member's_sign": {"agree": 3, "disagree": 0}, "on_each_pair's_order": {"agree": 0, "disagree": 0, "too_close_to_tell": 3}, "mean_difference": -59.3, "mean_absolute_difference_as_percent_of_the_mean_size": 4.3, "mean_absolute_difference_in_changes_between_members_as_percent_of_their_mean_size": null}}}, {"quantity": "the harmonic wavenumber of the highest heavy-atom stretch of CH₃ on N, after the step, in cm⁻¹", "methods_and_checks": [{"for": ["Si(100)-(2×1), with one H on each dimer atom"], "about": "Plane-wave PAW DFT on slabs in VASP 6.6.1, with each method's force constants at its own minimum, for the atoms around the named group alone. In the quantity's name, M stands for an added group's central atom, A for one of the face's own atoms other than C, N, O or a chalcogen, and Hal for a halogen. A mean is over r²SCAN+rVV10's modes of that motion, by our code's assignment, whatever their phase or intensity, so neither it nor a highest mode need be where a member's band peaks. The other methods' modes are matched to those. Anharmonicity, which these values lack, lowers a stretch of H by about 4%, or more if it's hydrogen-bonded. Against 31 measured bands of groups on semiconductors, r²SCAN+rVV10's wavenumbers (with anharmonicity for stretches of H, and otherwise harmonic) are a median 0.6% off, or 12 cm⁻¹, with 12 too high. 30 are within 6%, and the worst is 7% off. Of 23 differences of 20 cm⁻¹ or more between like bands, 23 have the right sign, and their median error is 30%. That passed our marks, which were a median of 2.5%, nine in ten within 6%, four signs in five, and differences to 50%."}, {"for": ["β-Si₃N₄(0001) with 6.0 NH₂ and 6.0 NH per nm²"], "about": "Plane-wave PAW DFT on slabs in VASP 6.6.1, with each method's force constants at its own minimum, for the atoms around the named group alone. In the quantity's name, M stands for an added group's central atom, A for one of the face's own atoms other than C, N, O or a chalcogen, and Hal for a halogen. A mean is over r²SCAN+rVV10's modes of that motion, by our code's assignment, whatever their phase or intensity, so neither it nor a highest mode need be where a member's band peaks. The other methods' modes are matched to those. Anharmonicity, which these values lack, lowers a stretch of H by about 4%, or more if it's hydrogen-bonded. Against 27 measured bands of groups on oxides and nitrides, mostly as powders or films, r²SCAN+rVV10's wavenumbers (with anharmonicity for stretches of H, and otherwise harmonic) are a median 1.5% off, or 27 cm⁻¹, with 11 too high. 25 are within 6%, and the worst is 9% off. Of 24 differences of 20 cm⁻¹ or more between like bands, 19 have the right sign, and their median error is 60%. 2 more measured bands couldn't be matched with a calculated one. 1 hadn't finished, and couldn't turn the verdict. That missed our marks, which were a median of 2.5%, nine in ten within 6%, four signs in five, and differences to 50%."}], "members": [{"member": "Si(100)-(2×1), with one H on each dimer atom", "r²SCAN+rVV10": 1173.0, "rev-vdW-DF2": 1143.0, "PBEsol": 1167.0}, {"member": "β-Si₃N₄(0001) with 6.0 NH₂ and 6.0 NH per nm²", "r²SCAN+rVV10": 1182.0, "rev-vdW-DF2": 1155.0, "PBEsol": 1179.0}], "agreement": {"margin": 10.0, "all methods": {"on_each_member's_sign": {"agree": 2, "disagree": 0}, "on_each_pair's_order": {"agree": 0, "disagree": 0, "too_close_to_tell": 1}}, "rev-vdW-DF2 against r²SCAN+rVV10": {"on_each_member's_sign": {"agree": 2, "disagree": 0}, "on_each_pair's_order": {"agree": 0, "disagree": 0, "too_close_to_tell": 1}, "mean_difference": -28.5, "mean_absolute_difference_as_percent_of_the_mean_size": 2.4, "mean_absolute_difference_in_changes_between_members_as_percent_of_their_mean_size": null}, "PBEsol against r²SCAN+rVV10": {"on_each_member's_sign": {"agree": 2, "disagree": 0}, "on_each_pair's_order": {"agree": 0, "disagree": 0, "too_close_to_tell": 1}, "mean_difference": -4.5, "mean_absolute_difference_as_percent_of_the_mean_size": 0.4, "mean_absolute_difference_in_changes_between_members_as_percent_of_their_mean_size": null}}}, {"quantity": "the harmonic wavenumber of the mean umbrella of CH₃ on N, after the step, in cm⁻¹", "methods_and_checks": [{"for": ["Si(100)-(2×1), with one H on each dimer atom"], "about": "Plane-wave PAW DFT on slabs in VASP 6.6.1, with each method's force constants at its own minimum, for the atoms around the named group alone. In the quantity's name, M stands for an added group's central atom, A for one of the face's own atoms other than C, N, O or a chalcogen, and Hal for a halogen. A mean is over r²SCAN+rVV10's modes of that motion, by our code's assignment, whatever their phase or intensity, so neither it nor a highest mode need be where a member's band peaks. The other methods' modes are matched to those. Anharmonicity, which these values lack, lowers a stretch of H by about 4%, or more if it's hydrogen-bonded. Against 31 measured bands of groups on semiconductors, r²SCAN+rVV10's wavenumbers (with anharmonicity for stretches of H, and otherwise harmonic) are a median 0.6% off, or 12 cm⁻¹, with 12 too high. 30 are within 6%, and the worst is 7% off. Of 23 differences of 20 cm⁻¹ or more between like bands, 23 have the right sign, and their median error is 30%. That passed our marks, which were a median of 2.5%, nine in ten within 6%, four signs in five, and differences to 50%."}, {"for": ["α-cristobalite SiO₂(101) with 4.9 single silanols per nm²", "β-Si₃N₄(0001) with 6.0 NH₂ and 6.0 NH per nm²"], "about": "Plane-wave PAW DFT on slabs in VASP 6.6.1, with each method's force constants at its own minimum, for the atoms around the named group alone. In the quantity's name, M stands for an added group's central atom, A for one of the face's own atoms other than C, N, O or a chalcogen, and Hal for a halogen. A mean is over r²SCAN+rVV10's modes of that motion, by our code's assignment, whatever their phase or intensity, so neither it nor a highest mode need be where a member's band peaks. The other methods' modes are matched to those. Anharmonicity, which these values lack, lowers a stretch of H by about 4%, or more if it's hydrogen-bonded. Against 27 measured bands of groups on oxides and nitrides, mostly as powders or films, r²SCAN+rVV10's wavenumbers (with anharmonicity for stretches of H, and otherwise harmonic) are a median 1.5% off, or 27 cm⁻¹, with 11 too high. 25 are within 6%, and the worst is 9% off. Of 24 differences of 20 cm⁻¹ or more between like bands, 19 have the right sign, and their median error is 60%. 2 more measured bands couldn't be matched with a calculated one. 1 hadn't finished, and couldn't turn the verdict. That missed our marks, which were a median of 2.5%, nine in ten within 6%, four signs in five, and differences to 50%."}], "members": [{"member": "Si(100)-(2×1), with one H on each dimer atom", "r²SCAN+rVV10": 1428.0, "rev-vdW-DF2": 1388.0, "PBEsol": 1362.0}, {"member": "α-cristobalite SiO₂(101) with 4.9 single silanols per nm²", "r²SCAN+rVV10": 1435.0, "rev-vdW-DF2": 1395.0, "PBEsol": 1370.0}, {"member": "β-Si₃N₄(0001) with 6.0 NH₂ and 6.0 NH per nm²", "r²SCAN+rVV10": 1429.0, "rev-vdW-DF2": 1391.0, "PBEsol": 1365.0}], "agreement": {"margin": 10.0, "all methods": {"on_each_member's_sign": {"agree": 3, "disagree": 0}, "on_each_pair's_order": {"agree": 0, "disagree": 0, "too_close_to_tell": 3}}, "rev-vdW-DF2 against r²SCAN+rVV10": {"on_each_member's_sign": {"agree": 3, "disagree": 0}, "on_each_pair's_order": {"agree": 0, "disagree": 0, "too_close_to_tell": 3}, "mean_difference": -39.3, "mean_absolute_difference_as_percent_of_the_mean_size": 2.7, "mean_absolute_difference_in_changes_between_members_as_percent_of_their_mean_size": null}, "PBEsol against r²SCAN+rVV10": {"on_each_member's_sign": {"agree": 3, "disagree": 0}, "on_each_pair's_order": {"agree": 0, "disagree": 0, "too_close_to_tell": 3}, "mean_difference": -65.0, "mean_absolute_difference_as_percent_of_the_mean_size": 4.5, "mean_absolute_difference_in_changes_between_members_as_percent_of_their_mean_size": null}}}]}